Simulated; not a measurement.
{"formula": "Ti3RhIr2", "space_group": "P4/mmm", "property": "electric field gradients and quadrupole couplings", "method": {"name": "r²SCAN", "program": "dft", "known_error": "These runs use's own PAW data, which differ from the ground state's."}, "notes": ["The gradients are for atoms at rest. Vzz is the tensor's principal value of largest size. A coupling is the size of eQVzz/h, for the isotope's tabulated quadrupole moment Q (Stone, IAEA, INDC(NDS)-0833, 2021). A site's number counts its element's sites in the structure's order.", "Spin–orbit coupling is left out, which can move the gradients at and beside Ir. In our tests it moved some heavy elements' by next to nothing, and Bi's in Bi₂Se₃ by over half."], "caution": "Some of these results are doubtful; see the notes after them.", "structure": {"cell": {"a": 2.931, "c": 10.341}, "sites": [["Ti", "1a", 0, 0, 0], ["Ti", "2g", 0, 0, 0.3342], ["Rh", "1d", 0.5, 0.5, 0.5], ["Ir", "2h", 0.5, 0.5, 0.1669]], "relaxed_in": "r²SCAN", "starting_structure": "a calculated one from the Alexandria database"}, "values": {"sites": {"Ti1": {"Vzz_1e21_V_per_m2": 0.24, "asymmetry": 0.0, "isotope": "49Ti", "quadrupole_coupling_size_MHz": 1.41, "highest_NQR_line_MHz": 0.302}, "Ti2": {"Vzz_1e21_V_per_m2": -0.68, "asymmetry": 0.0, "isotope": "49Ti", "quadrupole_coupling_size_MHz": 4.09, "highest_NQR_line_MHz": 0.876}, "Rh": {"Vzz_1e21_V_per_m2": 5.73, "asymmetry": 0.0}, "Ir": {"Vzz_1e21_V_per_m2": 3.98, "asymmetry": 0.0, "Vzz_axis": "along c", "isotope": "191Ir", "quadrupole_coupling_size_MHz": 78.6, "highest_NQR_line_MHz": 39.3}}}, "ground_state": {"method": "r²SCAN", "program": "dft", "energy_above_hull_meV_per_atom": 26, "magnetic_order": "none"}, "notes_on_the_results": {"notes": ["By Löwdin's projections in the DFT code, Ir's d orbitals hold 7.99 electrons, and dxy + dx²−y² − (dxz + dyz)/2 − dz² is −0.08, with z along the axis of Vzz. These counts move charge from anions to cations, so they compare only between sites with like neighbours, and to about 0.03 electron. A positive imbalance makes Vzz more positive, but uneven p orbitals, which aren't counted, often outweigh it.", "The gradient at Ir is less sure than the known error says.", "At Ti1, Ti2 and Rh, a coarser mesh of k-points may change the gradient by up to a quarter, or by 0.04 × 10²¹ V/m² where it is small."]}, "run_times": {"this_property": ["r²SCAN single point with electric field gradients (6 atoms, 4,410 k-points): 27 s on 4 vCPUs (Intel Xeon).", "r²SCAN single point with electric field gradients on a coarser k-mesh as a check (6 atoms, 2,048 k-points): 19 s on 4 vCPUs (Intel Xeon).", "r²SCAN single point (6 atoms, 972 k-points): 29 s on 4 vCPUs (Intel Xeon).", "Together these used 5.0 vCPU-minutes."]}}